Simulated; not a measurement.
{"material": "amorphous Hf₆₀La₂₇Si₁₃ oxide", "nominal_atomic_percent": {"Hf": 20.94, "La": 9.42, "O": 65.1, "Si": 4.54}, "how_its_cells_were_made": "The learned potential PET-MAD-S 1.6 cooled 6 melts of about 101 atoms (starting temperature 4400 to 4500 K) at 96 to 99 K/ps, with its pressure corrected to DFT's, to 45% of their starting temperature, and then to 300 K in a few ps. VASP, in r²SCAN+rVV10 without spin, then relaxed each glass's atoms and volume at 0 K. Springs kept the hot anions from pairing. So fast a quench leaves more disorder than a real glass has, and the composition may really crystallise or unmix.", "cell": "Number 2 of 6. One cell's values scatter about the glass's.", "atoms_in_the_cell": {"Hf": 21, "La": 10, "O": 67, "Si": 5}, "structure": {"method": "A learned potential's quench, last relaxed in r²SCAN+rVV10 by our DFT code.", "cubic_cell_side_angstrom": 11.147, "positions_angstrom": {"Hf": [[6.37, 3.67, 1.85], [9.01, 2.5, 3.47], [6.11, 8.06, 6.48], [10.69, 7.33, 5.0], [7.85, 2.87, 9.6], [10.77, 4.4, 9.44], [8.3, 10.17, 5.34], [6.09, 5.85, 9.38], [1.05, 9.24, 8.08], [4.93, 6.89, 1.12], [6.26, 11.02, 8.33], [3.11, 1.11, 6.57], [2.71, 6.94, 5.45], [1.52, 1.03, 9.61], [8.53, 4.56, 6.14], [4.71, 9.46, 3.84], [4.02, 9.09, 9.83], [1.17, 6.67, 10.76], [9.71, 10.68, 9.91], [2.23, 8.35, 1.92], [9.02, 7.31, 8.11]], "La": [[1.42, 3.76, 5.14], [9.78, 9.17, 2.44], [4.39, 2.77, 10.01], [5.99, 1.29, 4.83], [1.33, 10.3, 4.69], [10.03, 1.57, 7.03], [3.22, 1.12, 2.14], [8.9, 5.68, 1.02], [6.66, 0.34, 0.89], [5.16, 4.51, 6.3]], "O": [[10.13, 8.9, 8.78], [10.26, 2.21, 1.94], [9.05, 1.24, 9.34], [2.23, 5.53, 6.93], [7.08, 6.27, 7.55], [2.33, 7.4, 8.92], [0.75, 8.23, 3.41], [5.04, 2.24, 1.1], [8.95, 4.46, 10.26], [8.98, 8.12, 0.53], [3.54, 5.35, 4.41], [10.14, 9.38, 5.05], [6.08, 9.99, 5.49], [1.08, 1.52, 5.84], [0.94, 6.0, 4.64], [6.7, 6.29, 2.35], [4.18, 5.18, 8.65], [6.39, 1.46, 9.56], [0.22, 11.09, 2.51], [6.29, 5.2, 0.13], [9.29, 3.74, 7.88], [7.16, 3.14, 5.97], [1.76, 4.97, 9.51], [8.11, 8.52, 6.7], [5.1, 0.87, 7.1], [3.69, 0.41, 4.73], [5.43, 9.08, 8.1], [2.79, 10.04, 2.83], [8.27, 4.21, 2.68], [4.52, 6.81, 6.43], [0.98, 8.06, 6.35], [3.01, 1.7, 8.52], [5.27, 11.01, 2.68], [5.21, 3.43, 3.71], [5.06, 10.69, 10.12], [0.67, 8.32, 0.59], [8.97, 0.97, 4.88], [0.03, 11.06, 8.45], [3.48, 3.0, 6.01], [10.65, 6.34, 8.92], [9.9, 3.6, 5.04], [0.11, 0.5, 11.05], [3.65, 8.9, 0.57], [2.11, 10.45, 6.96], [0.38, 2.59, 8.96], [6.34, 3.93, 8.75], [7.16, 5.61, 4.97], [8.93, 7.08, 3.65], [7.22, 1.9, 2.86], [3.31, 8.8, 5.13], [7.96, 10.06, 3.41], [2.21, 10.03, 9.54], [4.48, 4.9, 1.86], [7.48, 2.74, 0.39], [7.94, 0.08, 7.18], [4.11, 7.73, 2.8], [7.77, 9.89, 10.05], [6.36, 8.48, 0.71], [9.66, 6.31, 6.42], [7.67, 7.25, 9.76], [11.11, 5.25, 0.23], [6.3, 7.9, 4.35], [9.19, 11.07, 0.9], [4.82, 7.17, 10.19], [2.67, 6.54, 0.88], [2.6, 3.29, 3.1], [2.55, 1.71, 11.14]], "Si": [[2.68, 5.79, 8.45], [3.88, 4.28, 3.23], [7.28, 6.72, 3.8], [10.57, 0.74, 1.36], [7.62, 8.47, 10.88]]}}, "density": {"method": "The volume that VASP's r²SCAN+rVV10 gave after the learned potential's quench.", "known_error": "It was 4% from the measured density (root mean square) in 45 oxide glasses and dense films.", "g_per_cm3": 7.61}, "thermal_conductivity": {"method": "Calculated by the harmonic theory of Allen and Feldman, in r²SCAN+rVV10 without spin, by our plane-wave PAW DFT code. That relaxed the cell's atoms again at its volume, to 0.003 eV/Å, and found its force constants by perturbation theory, at 500 eV and Γ. They were interpolated to 4×4×4 wavevectors, with the long-ranged forces of the Born charges. A mode's diffusivity sums its couplings to the others by the heat flux, and we gave that sum's delta function a Gaussian's standard deviation of 1 meV, which is four spacings of the lower half of the modes. The modes have Bose–Einstein statistics, and the structure is frozen at every temperature. Anharmonicity, the long free paths of sound waves, any electrons' heat and a film's interfaces are left out.", "known_error": "It usually reads low, and it failed its check on films. For about 55 bulk oxide glasses at room temperature, it gave a median 0.8 of the measured value, and 0.65 to 1.1 for eight in ten. About a quarter of those were measured as diffusivities, which we multiplied by our own heat capacities. For 19 oxide and nitride films the median was 0.8 too, but that range was 0.5 to 1.6, and it predicted the changes between one laboratory's films no better than assuming none. In–Zn and In–Ga–Zn oxides read 0.45 to 0.75, and no oxide of Hf or Zr could be checked. Other temperatures are nearly unchecked, and the cold values can be much lower still, as Si₃N₄'s was at 100 K.", "cautions": ["Some of these results are doubtful; see the notes after them."], "at_300_k_w_per_m_k": 0.755, "along_x_y_and_z_at_300_k_w_per_m_k": [0.751, 0.775, 0.739], "by_temperature_w_per_m_k": {"100 K": 0.405, "150 K": 0.541, "200 K": 0.638, "250 K": 0.707, "300 K": 0.755, "400 K": 0.815, "500 K": 0.848, "600 K": 0.868}, "notes_on_the_results": {"cautions": ["In this cell, some interpolated modes away from Γ are imaginary, and are left out."]}}, "dielectric_response": {"method": "Perturbation theory in r²SCAN+rVV10 by our DFT code, on a shifted 2×2×2 mesh, with the ions' part from the harmonic modes at Γ. One soft mode can dominate that part in a cell.", "known_error": "These weren't themselves checked against measurements. In 356 oxide cells both constants were a median 2% above those of a method in VASP, whose static constant erred by about 25% against measured oxides. That one was 1.6 to 1.8 times too high for five of nine films with much La or Zr, and only 0.4 to 0.6 of the four highest measured constants, those of Nb₂O₅, SrTa₂O₆, LaLuO₃ and a bismuth borate.", "electronic_dielectric_constant": 4.07, "static_dielectric_constant": 19.5, "mean_born_charges_e": {"Hf": 4.91, "La": 4.19, "O": -2.42, "Si": 3.39}}, "run_times": ["r²SCAN+rVV10 relaxation, perturbation theory with a field and Allen–Feldman sums in our DFT code (103 atoms): 1,098 s on 16 vCPUs (AMD EPYC)."]}